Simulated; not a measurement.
{"formula": "Ca19Ag8N7", "space_group": "Fm-3m", "property": "surface energy and work function", "of": {"face": "(1 0 0)", "termination": "Ag4N, with 5 Ca at 0.18 Å beneath it as cut"}, "method": {"name": "r²SCAN on a slab", "program": "dft", "known_error": "In our r²SCAN tests, work functions were 0.2 eV too low on average and up to 0.7 (37 faces of 16 crystals), and five elements' mean surface energies within 21% of measurement; compounds' are untested."}, "notes": ["The surface stress is rough: in our test on one face of a metal, it went from 0.8 to 1.9 N/m with the mesh and the thickness.", "The cut breaks 15.3 Ca–Ag (3.44 Å), 7.6 Ag–Ag (2.96 Å) and 1.9 Ca–N (2.33 Å) bonds per nm², for the two new faces together.", "The slab is bare and stoichiometric. A learned potential (PET-OMat) chose its cut and starting positions, from which r²SCAN relaxed it, with its middle held. A reconstruction may have been missed, and no other thickness was tried."], "caution": "The crystal's structure or ground state is in some doubt; see the notes after the results.", "structure": {"cell": {"a": 14.475}, "sites": [["Ca", "4a", 0, 0, 0], ["Ca", "24e", 0.3349, 0, 0], ["Ca", "48h", 0, 0.1648, 0.1648], ["Ag", "32f", 0.3223, 0.3223, 0.3223], ["N", "4b", 0.5, 0.5, 0.5], ["N", "24e", 0.174, 0, 0]], "relaxed_in": "r²SCAN", "starting_structure": "a measured one from the Crystallography Open Database", "slab": {"atoms": 68, "thickness_A": 14.5, "surface_cell": {"a": 10.23, "b": 10.23, "gamma": 90.0}}}, "values": {"surface_energy_J_per_m2": 0.56, "work_function_eV": 2.84, "tensile_surface_stress_averaged_over_directions_N_per_m": 0.4, "outer_atoms_move_out_from_slab_middle_A": {"N": -0.03, "Ag": -0.38}}, "ground_state": {"method": "r²SCAN", "program": "dft", "energy_above_hull_meV_per_atom": 54, "magnetic_order": "none"}, "notes_on_the_results": {"notes": ["The remaining notes are on the crystal's structure and ground state.", "Its volume ends 5% smaller than in the measured structure from which it began, which is beyond the usual error."]}, "run_times": {"this_property": ["The learned potential PET-OMat, first guess at the structure, which DFT may not use (34 atoms): 10 s on 4 vCPUs (Intel Xeon).", "The learned potential PET-OMat, screening and relaxations of candidate slabs, 4 runs: from 62 s (at most 112 atoms, 1 face) to 4.3 min (at most 180 atoms, 4 faces) on 16 vCPUs (AMD EPYC), summing to 9.6 min.", "r²SCAN relaxation in a fixed cell, 4 runs (16 k-points, cell with vacuum, 5 steps): from 58 s (68 atoms) to 5.8 min (102 atoms) on 16 vCPUs (AMD EPYC), summing to 13 min.", "r²SCAN single point, 7 runs: from 63 s (68 atoms, 36 k-points, cell with vacuum) to 7.9 min (102 atoms, 36 k-points, cell with vacuum) on 16 vCPUs (AMD EPYC), summing to 24 min.", "Together these used 13 vCPU-hours.", "These runs were for 4 cuts of its faces together."]}}